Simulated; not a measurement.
{"formula": "Rb3Sb2Br9", "space_group": "P-3m1", "property": "a U for most anions' p and metals' d shells, and the gap", "method": {"name": "ACBN0, starting from the crystal as relaxed in r²SCAN+rVV10", "program": "Octopus 16.4; Quantum ESPRESSO 7.5", "run_in": "PBEsol+U by ACBN0", "as_run": ["Octopus calculated a U, less its J, for each shell below, from its own orbitals and occupations by ACBN0, self-consistently in PBEsol, without spin or spin–orbit coupling and with no atom moved."], "by_quantity": ["band gap: PBEsol with ACBN0's U's"], "in_general": "ACBN0 gives most anions' p shells and most metals' filled or filling d shells a U, from their Hartree–Fock energy, self-consistently in PBEsol without spin–orbit coupling. Its orbitals aren't orthogonalised, which can change gaps by 1 eV. A magnet starts from its ground state's order, and its orbitals' states aren't searched. On 67 crystals, four magnetic, our tests missed measured gaps by 0.5 eV on average, and by up to 2.4. Octopus calculates the U's and the bands, and Quantum ESPRESSO checks the gap with the same U's. Our own scripts read the gaps from them."}, "notes": ["Octopus calculated a U, less its J, for each shell below, from its own orbitals and occupations by ACBN0, self-consistently in PBEsol, without spin or spin–orbit coupling and with no atom moved.", "The band edges were sought on the k-mesh, and at the ground state's own edges and nearest valleys."], "structure": {"cell": {"a": 7.736, "c": 9.597}, "sites": [["Rb", "1a", 0, 0, 0], ["Rb", "2d", "1/3", "2/3", 0.3329], ["Sb", "2d", "1/3", "2/3", 0.8072], ["Br", "3e", 0.5, 0, 0], ["Br", "6i", 0.1658, 0.8342, 0.6582]], "relaxed_in": "r²SCAN+rVV10", "starting_structure": "a calculated one from the Materials Project"}, "values": {"band_gap_by_ACBN0_in_eV": 2.42, "mean_U_of_the_most_electronegative_anion's_p_shell_by_ACBN0_in_eV": 5.4}, "notes_on_the_results": {"notes": ["Hubbard U: Sb 4d 18.28, Br1 4p 5.55 and Br2 4p 5.35 eV. No other shell gets one. A state counts towards a U by its share on that shell, so the U is smaller, often by half, where the shell's band mixes with another.", "Band gap: those U's give 2.42 eV (Quantum ESPRESSO, which checks it, gives 2.41 eV). It is direct. In plain PBEsol, on the same structure, the gap is 1.71 eV."]}, "run_times": {"this_calculation": ["Octopus, PBEsol ACBN0 self-consistent DFT+U ground state with a second run without U (14 atoms, 2×2×2 k-mesh, 46×46×58 real-space grid): 17 min on 16 vCPUs (AMD EPYC)."]}}